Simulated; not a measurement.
{"formula": "SrCuSn3", "space_group": "Cmcm", "property": "Mössbauer parameters", "of": {"nucleus": "119Sn"}, "method": {"name": "r²SCAN", "program": "dft", "known_error": "In our tests its isomer shifts missed 27 measured ones by 0.12 mm/s on average, and its splittings were typically a quarter off, and too large for tin(II)."}, "notes": ["The parameters are for atoms at rest. Velocities are for the γ ray of 23.87 keV. The splitting has the sign of eQVzz, for the excited level's tabulated quadrupole moment Q of −132 mb (Stone, IAEA, INDC(NDS)-0833, 2021). A site's number counts its element's sites in the structure's order.", "The isomer shift is against CaSnO₃ or SnO₂, from the density at the nucleus by a straight line that is fitted to the measured shifts of 27 sites. How well it ranks similar crystals hasn't been tested.", "Spin–orbit coupling is left out, which can move the gradients at and beside Sn. In our tests it moved some heavy elements' by next to nothing, and Bi's in Bi₂Se₃ by over half.", "Where the asymmetry is near 1, the signs and Vzz's axis say little.", "The remaining notes are on the crystal's structure and ground state.", "r²SCAN puts grey tin, the reference for Sn, about 0.1 eV per atom too far below white tin, the metal (against the real difference in Mehl et al., arXiv:2010.07168). So a metal's formation energy can be about 0.1 eV too high for each Sn atom, as our fit to measured intermetallics also finds, with a wide scatter. That changes its energy above the hull only where elemental Sn is a competing phase."], "values": {"sites": {"Sn1": {"isomer_shift_mm_per_s": 1.88, "quadrupole_splitting_mm_per_s": -1.08, "Vzz_1e21_V_per_m2": 12.7, "asymmetry": 0.38, "Vzz_axis": "along c"}, "Sn2": {"isomer_shift_mm_per_s": 2.1, "quadrupole_splitting_mm_per_s": -1.0, "Vzz_1e21_V_per_m2": 11.3, "asymmetry": 0.65, "Vzz_axis": "along a"}, "Sn3": {"isomer_shift_mm_per_s": 2.17, "quadrupole_splitting_mm_per_s": 0.82, "Vzz_1e21_V_per_m2": -8.85, "asymmetry": 0.88, "Vzz_axis": "along b (towards a neighbouring Sn)"}}, "mean_isomer_shift_mm_per_s": 2.05}, "structure": {"cell": {"a": 4.658, "b": 24.393, "c": 4.594}, "sites": [["Sr", "4c", 0, 0.0816, 0.25], ["Cu", "4c", 0, 0.3613, 0.25], ["Sn", "4c", 0, 0.4659, 0.25], ["Sn", "4c", 0, 0.6908, 0.25], ["Sn", "4c", 0, 0.8079, 0.25]], "relaxed_in": "r²SCAN", "starting_structure": "a calculated one from the Alexandria database"}, "ground_state": {"method": "r²SCAN", "program": "dft", "energy_above_hull_meV_per_atom": 8, "magnetic_order": "none"}, "notes_on_the_results": {"notes": ["By Löwdin's projections, Sn1's valence shell holds 1.32 s and 2.96 p electrons, of which the p orbital along the axis of Vzz holds 0.83 electrons, and the two across it 1.07 each on average; Sn2's valence shell holds 1.46 s and 2.74 p electrons, of which the p orbital along the axis of Vzz holds 0.83 electrons, and the two across it 0.95 each on average; Sn3's valence shell holds 1.47 s and 2.68 p electrons, of which the p orbital along the axis of Vzz holds 0.94 electrons, and the two across it 0.87 each on average. These counts move charge from anions to cations, so they compare only between sites with like neighbours, and to about 0.03 electron. In our tests such counts followed large changes of a gradient, but not always those of about 10%. In a few test crystals an s electron was worth about +3.6 mm/s of shift, and a p electron −0.4."]}, "run_times": {"this_property": ["r²SCAN single point with electric field gradients, 2 runs (10 atoms): 20 s (720 k-points) and 31 s (1,620 k-points) on 16 vCPUs (AMD EPYC).", "r²SCAN single point (10 atoms, 336 k-points): 50 s on 4 vCPUs (AMD EPYC).", "Together these used 17 vCPU-minutes."]}}